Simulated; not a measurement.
{"formula": "Zr3Ga2", "space_group": "P4/mbm", "property": "plasma frequency and Fermi velocity", "method": {"name": "r²SCAN", "program": "The DFT code and BoltzTraP2 26.3.1", "known_error": "In our tests on 28 metals, its plasma frequencies missed the measured ones by 13% in the median and were mostly too high, most of all in the magnets Fe and FeSn, at 1.7 and 2.6 times the measured."}, "notes": ["BoltzTraP2 interpolated the bands from 150 irreducible k-points. The sums over the Fermi surface are at 300 K, without spin–orbit coupling. The plasma frequency is Drude's, unscreened. All electrons are taken to have one mean free path λ, which isn't calculated. Correlations that make electrons heavier are left out.", "These are the figures of the magnetic order that is given, and can change much with that order.", "The remaining notes are on the crystal's structure and ground state.", "r²SCAN can give a metal moments that are too large, or that the real one lacks, and can choose the wrong order."], "values": {"plasma_frequency_eV": 2.26, "rms_fermi_velocity_1e5_m_per_s": 2.47, "resistivity_times_mean_free_path_1e-16_ohm_m2": 25.2, "lowest_plasma_frequency_eV": 2.06, "highest_plasma_frequency_eV": 2.36, "resistivity_times_mean_free_path_along_best_axis_1e-16_ohm_m2": 22.9, "resistivity_times_mean_free_path_along_worst_axis_1e-16_ohm_m2": 31.6}, "structure": {"cell": {"a": 7.326, "c": 3.725}, "sites": [["Zr", "2a", 0, 0, 0], ["Zr", "4h", 0.1768, 0.6768, 0.5], ["Ga", "4g", 0.3779, 0.8779, 0]], "relaxed_in": "r²SCAN", "starting_structure": "a measured one from the Crystallography Open Database"}, "ground_state": {"method": "r²SCAN", "program": "dft", "energy_above_hull_meV_per_atom": 0, "magnetic_order": "antiferromagnetic"}, "notes_on_the_results": {"notes": ["The plasma frequency is 2.36 eV in the ab plane and 2.06 along c, with a root mean square of 2.26.", "The resistivity times λ is 22.9 × 10⁻¹⁶ Ω m² in the ab plane and 31.6 along c, with a harmonic mean of 25.2."]}, "run_times": {"this_property": ["r²SCAN single point with band energies, 5 runs (20 atoms, 250 k-points, spin-polarised): from 42 s (bands at 30 k-points) to 3.8 min (bands at 320 k-points) on 16 vCPUs, summing to 8.7 min.", "BoltzTraP2, band interpolation and Boltzmann transport, 3 runs (20 atoms, 32 bands): from 4 s (30 irreducible k-points) to 4 s (150 irreducible k-points) on 4 vCPUs (Intel Xeon), summing to 12 s.", "Together these used 2.3 vCPU-hours."]}}